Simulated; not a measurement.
{"material": "amorphous SiO₂/largely crystalline HfO₂ with an oxide layer of 75% La and 25% Li", "family": "dipole layers between amorphous silica and largely crystalline hafnia", "design": {"dopant": "La", "codopant": "Li", "share": 25}, "added_cations_1e14_per_cm2": {"La": 5.44, "Li": 1.81}, "method": "Learned potentials made this structure. NEP89 quenched the two films, and PET-MAD relaxed them, and then, with every mass set to 25 u, melted the middle of the stack at 5000 K, held it at 3200 K for 4.5 ps, cooled it to 1400 K in 9 ps and then to 100 K, and relaxed it. r²SCAN at 500 eV (PAW, Γ point, dipole correction) then relaxed it for up to 12 steps, towards 0.12 eV/Å. Atoms tagged 0 stayed where the potentials put them, and those tagged 2 moved as one body. The undoped stacks' and crystalline oxides' values were calculated beforehand in the DFT code, with the same PAW files. A threshold shift is the vacuum step of a blank, which is the same stack with a layer of HfO₂, less this stack's.", "check_against_measurements": "This method missed its check: for six elements, differences between mean shifts were 0.32 V off, where 0.25 was allowed and predicting no change gives 0.44. That supports a large change's direction, and not its size. The other quantities are unchecked. No measured shift was compared for Li.", "limits": "There is no silicon channel, gate metal or fixed charge, and the layer was put at the interface by hand. The potentials have no explicit long-range electrostatics. PET-MAD's energies favour large dipoles more than r²SCAN's do, so it probably exaggerates differences between layers. The slab's free faces can set its gap. The melt's height is fixed by an assumed volume for each oxide, which the added thickness mostly repeats.", "note": "This is one small glass. Its step scatters from glass to glass by 0.6 to 1.2 V, depending on the layer, so only the mean of many is a prediction. A state's shares are as the DFT code divides it among the atoms, and another division would give other shares.", "zero_of_the_shifts": "The blank only adds HfO₂ to HfO₂, which should shift nothing, yet its vacuum step lies 0.26 ± 0.05 V from that of the stack with no layer, for an unknown cause. So the zero of these shifts is unsure by about that much, and those from the blank were mostly more negative than the measured ones.", "threshold_shift_of_all_cells_V": {"mean": -0.738, "standard_error": 0.068, "cells": 127, "mean_from_the_stack_with_no_layer": -0.471}, "r2SCAN": {"vacuum_step_hafnia_less_silica_eV": 0.012, "slab_gap_eV": 3.954, "highest_filled_state_shares": {"O": 0.95, "Si": 0.0, "Hf": 0.04, "La": 0.0, "Li": 0.0}, "lowest_empty_state_shares": {"O": 0.19, "Si": 0.04, "Hf": 0.0, "La": 0.76, "Li": 0.0}, "threshold_shift_V": -1.956, "largest_force_left_eV_per_angstrom": 0.299, "dopants": {"La": {"effective_coordination_number": 5.24, "oxygen_bond_angstrom": 2.39, "share_of_its_oxygens_on_Si": 0.54, "share_of_its_oxygens_on_Hf": 0.5}, "Li": {"effective_coordination_number": 3.24, "oxygen_bond_angstrom": 1.967, "share_of_its_oxygens_on_Si": 0.71, "share_of_its_oxygens_on_Hf": 0.29}}, "Si_O_Si_bridges": 40, "oxygens_on_one_Si": 16, "O_O_bonds": 0}, "structure_from_the_learned_potentials": {"cell_angstrom": [10.5, 10.5, 29.0], "elements": "O O O O O Si Si O Si Si Si Si O O O O O O Si O O O Si O Si Si O Si Si O O O O O O Si O O O O Si O O O O Si Si Si O O O Si Si Si O O O O O O O Si O O O Si O O Si Si O O Hf Hf O Hf Hf O Hf O O O O O Hf O O O O Hf O O Hf Hf Hf Hf Hf O Hf O O Hf Hf O O O O O O O O Hf O O Hf O Hf O O O O O Hf O O Hf O O O O O Hf O O O O Hf O Hf O O O Hf O O La Li La O La La O O O La O Li O O La O O", "tags": "111000101010110100111100010011000101110011101011010100111101110001110000212121122211121111122121111122212111222222222221211111122122211121121222111111111111111111", "positions_angstrom": [[7.222, 0.74, 9.85], [0.991, 8.02, 9.387], [7.656, 8.288, 12.087], [3.056, 2.138, 5.367], [9.836, 2.84, 7.659], [6.588, 8.017, 8.616], [6.568, 7.997, 16.167], [6.633, 6.939, 7.412], [2.584, 8.251, 9.307], [5.746, 5.693, 6.924], [2.741, 3.643, 12.776], [9.728, 3.36, 6.105], [9.22, 9.857, 10.6], [3.641, 9.874, 13.059], [7.892, 8.933, 8.462], [2.168, 0.304, 11.078], [4.562, 0.267, 6.534], [6.863, 2.815, 7.599], [5.49, 2.486, 13.635], [0.29, 1.672, 12.376], [3.386, 5.085, 12.717], [6.333, 7.314, 10.046], [1.737, 2.535, 6.2], [1.404, 1.349, 7.276], [3.181, 6.99, 6.78], [0.243, 6.647, 9.872], [0.522, 5.616, 8.608], [4.098, 9.515, 7.4], [8.938, 9.287, 12.117], [10.348, 8.548, 12.418], [2.936, 9.624, 8.552], [5.341, 8.984, 8.29], [10.031, 4.957, 6.23], [8.602, 10.42, 13.185], [1.696, 6.51, 6.378], [1.328, 1.672, 11.137], [3.26, 8.455, 10.79], [7.17, 5.699, 11.972], [3.284, 7.019, 8.414], [5.412, 4.876, 8.285], [3.496, 9.969, 11.467], [0.49, 1.846, 9.756], [1.363, 3.639, 13.679], [1.871, 3.975, 6.969], [2.321, 2.952, 11.338], [6.883, 3.196, 6.005], [6.533, 7.189, 11.696], [10.392, 2.97, 13.311], [3.531, 8.483, 6.278], [10.016, 6.406, 13.784], [0.426, 2.668, 5.244], [0.567, 7.135, 12.804], [5.512, 3.273, 8.4], [0.095, 1.511, 8.232], [9.172, 6.49, 10.07], [5.178, 7.291, 12.527], [0.942, 6.356, 11.351], [5.568, 1.224, 14.7], [6.562, 4.777, 5.875], [4.788, 0.242, 10.804], [6.242, 1.942, 12.225], [8.43, 10.239, 9.267], [9.449, 0.382, 8.134], [4.343, 6.039, 6.199], [8.344, 2.953, 5.397], [5.973, 1.341, 10.73], [5.628, 2.758, 9.92], [1.867, 7.45, 13.702], [0.892, 5.282, 7.07], [4.426, 1.811, 6.158], [4.299, 2.592, 7.581], [5.72, 2.302, 5.309], [7.462, 1.636, 23.325], [0.542, 2.6, 19.612], [2.209, 0.492, 23.745], [0.496, 7.827, 19.608], [3.961, 1.642, 23.325], [5.774, 1.451, 19.886], [9.44, 0.038, 18.267], [2.206, 5.746, 23.753], [0.459, 2.895, 21.746], [9.209, 8.185, 23.694], [2.374, 6.721, 19.521], [9.304, 9.973, 16.339], [3.998, 2.632, 19.624], [5.714, 0.492, 23.748], [3.999, 9.165, 18.161], [0.371, 6.508, 18.003], [5.556, 6.766, 19.536], [7.526, 2.555, 19.631], [5.807, 9.267, 20.103], [0.456, 5.421, 21.938], [3.957, 6.896, 23.323], [2.314, 0.02, 18.198], [9.21, 9.553, 22.216], [4.101, 10.346, 14.909], [7.439, 7.747, 19.568], [5.74, 3.944, 20.058], [9.221, 5.221, 18.37], [2.188, 9.271, 20.077], [9.207, 5.744, 23.756], [0.458, 1.638, 23.326], [5.71, 9.557, 22.22], [7.693, 3.732, 18.022], [5.709, 5.748, 23.752], [2.289, 1.469, 19.756], [9.278, 1.487, 19.79], [2.14, 4.024, 20.099], [7.462, 0.17, 21.928], [5.708, 2.934, 23.7], [9.21, 2.93, 23.708], [2.208, 9.559, 22.216], [2.206, 8.187, 23.689], [0.458, 8.147, 21.736], [7.46, 6.893, 23.325], [0.458, 0.174, 21.93], [9.209, 4.303, 22.233], [7.468, 2.893, 21.747], [5.705, 8.188, 23.695], [9.074, 9.225, 19.82], [3.96, 8.148, 21.736], [2.817, 5.963, 16.525], [2.103, 5.177, 18.194], [2.603, 10.358, 16.11], [7.948, 7.833, 15.344], [5.689, 10.494, 18.483], [7.49, 0.894, 17.968], [7.464, 8.142, 21.738], [3.958, 5.42, 21.94], [4.12, 1.19, 18.001], [3.962, 0.174, 21.932], [5.709, 4.308, 22.23], [2.211, 2.933, 23.7], [9.258, 3.999, 20.087], [7.678, 6.458, 18.05], [3.865, 2.607, 13.421], [0.457, 6.895, 23.322], [6.766, 8.758, 17.646], [3.961, 7.953, 19.709], [9.208, 0.487, 23.746], [0.563, 1.2, 17.992], [7.461, 5.42, 21.939], [2.206, 4.306, 22.229], [3.961, 2.896, 21.743], [5.857, 6.528, 15.967], [8.11, 0.851, 15.094], [10.375, 3.698, 16.131], [10.278, 7.707, 15.942], [3.737, 3.925, 18.1], [5.758, 5.065, 17.867], [7.997, 5.39, 14.403], [9.404, 3.911, 12.419], [9.243, 6.72, 19.936], [0.6, 9.111, 18.055], [3.826, 6.562, 14.56], [6.269, 3.707, 14.276], [3.606, 6.646, 11.658], [9.339, 5.324, 16.244], [5.393, 8.973, 15.452], [8.337, 4.5, 10.576], [9.631, 2.647, 14.693], [0.487, 3.902, 17.995]]}, "structure_after_r2SCAN": {"cell_angstrom": [10.5, 10.5, 29.0], "elements": "O O O O O Si Si O Si Si Si Si O O O O O O Si O O O Si O Si Si O Si Si O O O O O O Si O O O O Si O O O O Si Si Si O O O Si Si Si O O O O O O O Si O O O Si O O Si Si O O Hf Hf O Hf Hf O Hf O O O O O Hf O O O O Hf O O Hf Hf Hf Hf Hf O Hf O O Hf Hf O O O O O O O O Hf O O Hf O Hf O O O O O Hf O O Hf O O O O O Hf O O O O Hf O Hf O O O Hf O O La Li La O La La O O O La O Li O O La O O", "tags": "111000101010110100111100010011000101110011101011010100111101110001110000212121122211121111122121111122212111222222222221211111122122211121121222111111111111111111", "positions_angstrom": [[7.355, 0.772, 9.879], [1.042, 8.101, 9.324], [7.739, 8.079, 11.992], [3.056, 2.138, 5.367], [9.836, 2.84, 7.659], [6.588, 8.017, 8.616], [6.981, 7.523, 15.817], [6.633, 6.939, 7.412], [2.649, 8.258, 9.338], [5.746, 5.693, 6.924], [2.759, 3.44, 12.721], [9.728, 3.36, 6.105], [9.304, 9.712, 10.546], [4.008, 9.715, 13.083], [7.892, 8.933, 8.462], [2.394, 0.13, 11.067], [4.562, 0.267, 6.534], [6.863, 2.815, 7.599], [5.491, 2.357, 13.638], [0.434, 1.297, 12.259], [3.349, 4.903, 12.64], [6.328, 7.246, 9.992], [1.737, 2.535, 6.2], [1.404, 1.349, 7.276], [3.181, 6.99, 6.78], [0.312, 6.732, 9.794], [0.522, 5.616, 8.608], [4.098, 9.515, 7.4], [8.999, 9.101, 12.048], [10.413, 8.359, 12.367], [2.936, 9.624, 8.552], [5.341, 8.984, 8.29], [10.031, 4.957, 6.23], [8.592, 10.248, 13.056], [1.696, 6.51, 6.378], [1.49, 1.443, 11.057], [3.425, 8.353, 10.775], [7.285, 5.462, 11.697], [3.284, 7.019, 8.414], [5.412, 4.876, 8.285], [3.738, 9.838, 11.516], [0.607, 1.721, 9.721], [1.329, 3.334, 13.562], [1.871, 3.975, 6.969], [2.396, 2.777, 11.261], [6.883, 3.196, 6.005], [6.646, 6.97, 11.596], [10.406, 2.615, 13.029], [3.531, 8.483, 6.278], [10.052, 5.95, 13.234], [0.426, 2.668, 5.244], [0.637, 6.909, 12.589], [5.512, 3.273, 8.4], [0.095, 1.511, 8.232], [9.256, 6.606, 10.036], [5.302, 6.988, 12.453], [1.171, 6.326, 11.131], [5.706, 1.085, 14.624], [6.562, 4.777, 5.875], [4.969, 0.149, 10.782], [6.287, 1.97, 12.214], [8.481, 10.205, 9.283], [9.449, 0.382, 8.134], [4.343, 6.039, 6.199], [8.344, 2.953, 5.397], [6.071, 1.327, 10.739], [5.638, 2.696, 9.889], [1.788, 7.12, 13.696], [0.892, 5.282, 7.07], [4.426, 1.811, 6.158], [4.299, 2.592, 7.581], [5.72, 2.302, 5.309], [7.779, 0.645, 22.778], [0.822, 1.68, 19.048], [2.526, -0.499, 23.198], [0.792, 6.856, 19.114], [4.278, 0.652, 22.778], [5.978, 0.485, 19.297], [9.677, -0.88, 17.878], [2.523, 4.755, 23.206], [0.776, 1.905, 21.199], [9.526, 7.194, 23.147], [2.669, 5.75, 19.146], [9.529, 9.335, 15.904], [4.328, 1.72, 19.071], [6.031, -0.499, 23.201], [4.317, 8.221, 17.65], [0.767, 5.58, 17.523], [5.833, 5.783, 18.946], [7.788, 1.691, 19.035], [6.089, 8.283, 19.575], [0.774, 4.43, 21.391], [4.274, 5.905, 22.775], [2.541, -0.982, 17.737], [9.527, 8.562, 21.669], [4.431, 10.031, 15.063], [7.72, 6.726, 19.081], [6.083, 2.988, 19.454], [9.522, 4.326, 17.772], [2.489, 8.308, 19.529], [9.524, 4.753, 23.208], [0.775, 0.648, 22.778], [6.028, 8.566, 21.672], [8.019, 2.792, 17.34], [6.026, 4.757, 23.205], [2.676, 0.527, 19.154], [9.556, 0.58, 19.31], [2.461, 3.057, 19.553], [7.779, -0.82, 21.38], [6.026, 1.943, 23.152], [9.527, 1.94, 23.161], [2.525, 8.568, 21.669], [2.523, 7.196, 23.141], [0.775, 7.156, 21.188], [7.777, 5.902, 22.778], [0.775, -0.817, 21.383], [9.526, 3.312, 21.686], [7.786, 1.902, 21.199], [6.022, 7.197, 23.147], [9.417, 8.25, 19.406], [4.277, 7.157, 21.189], [3.419, 5.181, 16.3], [2.433, 4.261, 17.766], [2.759, 9.253, 15.702], [8.234, 7.185, 14.892], [6.001, 9.524, 17.943], [7.766, 0.076, 17.552], [7.781, 7.152, 21.191], [4.275, 4.429, 21.392], [4.467, 0.216, 17.145], [4.28, -0.817, 21.385], [6.026, 3.317, 21.683], [2.528, 1.942, 23.153], [9.56, 3.056, 19.496], [7.91, 5.472, 17.512], [3.874, 2.436, 13.392], [0.774, 5.904, 22.775], [7.402, 7.954, 17.369], [4.278, 6.963, 19.175], [9.525, -0.504, 23.199], [0.835, 0.243, 17.555], [7.778, 4.429, 21.391], [2.523, 3.315, 21.682], [4.278, 1.905, 21.196], [5.987, 6.265, 15.675], [8.22, 0.513, 15.083], [10.855, 3.244, 15.485], [10.552, 7.118, 15.52], [4.039, 2.948, 17.535], [5.963, 4.206, 17.087], [8.186, 4.865, 14.072], [9.516, 3.505, 12.009], [9.545, 5.743, 19.363], [0.822, 8.202, 17.595], [3.939, 6.367, 14.431], [6.11, 3.638, 14.361], [3.771, 6.354, 11.457], [9.734, 4.744, 15.731], [6.076, 8.915, 15.487], [8.599, 4.473, 10.25], [9.557, 2.352, 14.35], [0.82, 2.99, 17.414]]}, "run_times": ["melt and quench of 2 cells with the learned potential PET-MAD, 64 runs (162 atoms): 2,010 to 5,324 s each on 4 vCPUs (AMD EPYC, Intel Xeon).", "r²SCAN relaxation, 127 runs (162 atoms): 122 to 1,111 s each on 16 vCPUs (AMD EPYC, Intel Xeon).", "HSE06 single point, 4 runs (162 atoms): 418 to 564 s each on 16 vCPUs (AMD EPYC)."]}